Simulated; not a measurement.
{"formula": "AgGa3", "space_group": "Pm-3m", "property": "plasma frequency and Fermi velocity", "method": {"name": "r²SCAN", "program": "The DFT code and BoltzTraP2 26.3.1", "known_error": "In our tests on 28 metals, its plasma frequencies missed the measured ones by 13% in the median and were mostly too high, most of all in the magnets Fe and FeSn, at 1.7 and 2.6 times the measured."}, "notes": ["BoltzTraP2 interpolated the bands from 110 irreducible k-points. The sums over the Fermi surface are at 300 K, without spin–orbit coupling. The plasma frequency is Drude's, unscreened. All electrons are taken to have one mean free path λ, which isn't calculated. Correlations that make electrons heavier are left out."], "values": {"plasma_frequency_eV": 10.49, "rms_fermi_velocity_1e5_m_per_s": 14.1, "resistivity_times_mean_free_path_1e-16_ohm_m2": 6.51}, "structure": {"cell": {"a": 4.135}, "sites": [["Ag", "1a", 0, 0, 0], ["Ga", "3c", 0, 0.5, 0.5]], "relaxed_in": "r²SCAN", "starting_structure": "a calculated one from the Alexandria database"}, "ground_state": {"method": "r²SCAN", "program": "dft", "energy_above_hull_meV_per_atom": 147, "magnetic_order": "none"}, "notes_on_the_results": {"notes": ["On their own k-mesh, these sums have 0.38 states per eV and atom at the Fermi level.", "The remaining notes are on the crystal's structure and ground state.", "Another structure of this formula, one from Alexandria in space group Pmm2, lies 66 meV per atom below the crystal."]}, "run_times": {"this_property": ["r²SCAN single point with band energies, 3 runs (4 atoms, 686 k-points): from 9 s (bands at 56 k-points) to 20 s (bands at 320 k-points) on 4 vCPUs (Intel Xeon), summing to 39 s.", "BoltzTraP2, band interpolation and Boltzmann transport, 2 runs (4 atoms, 5 bands): 11 s (56 irreducible k-points) and 11 s (110 irreducible k-points) on 4 vCPUs (Intel Xeon).", "Together these used 4.1 vCPU-minutes."]}}